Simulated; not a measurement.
{"formula": "ScIrZn", "space_group": "Cmcm", "property": "orbital make-up of the electronic states", "method": {"name": "r²SCAN, with Löwdin's projections of the states", "program": "our DFT code", "known_error": "In our tests on 61 crystals, our DFT code and VASP agreed within 0.05 eV on a centre and 1 point on a share nine times in ten, but another choice of orbitals often changes a share by 10 to 60% of itself, and typically moves a centre by 0.1 eV, or by 0.3 for an early metal's d and 0.7 for a metal's p."}, "notes": ["Our DFT code projects the states on free atoms' orbitals, made orthogonal by Löwdin's method, and our own script averages over energy, so counts and shares are approximate.", "A shell's centre is the mean energy of the middle 80% of its filled states, over all its element's atoms, and its marks are the means around their 10% and 90% points. Its count includes its share of the bonds, so a formally empty shell has one too.", "In our tests against measurement (in arXiv:1505.05245 and arXiv:2007.11150), r²SCAN put the d states of Zn and Cd 1.6 to 3.2 eV too high.", "Energies are from the Fermi level, and states are counted down to −12 eV, or −17 for Sc 3d and Zn 3d. A shell may have gaps between its marks, so its centre is a mean and needn't be a level. Weight in a distant band can pull a mark far out, and the centre too.", "Densities of states are of both spins, and are converged to about 5%, except beside narrow peaks and in dips. Those at the Fermi level are averaged over about 0.1 eV, so beside a steep edge they take in its tail.", "The rest of the states lies in shells that aren't named, such as most elements' outer s, or in no orbital, as between the atoms. Most metals' empty p shells aren't projected on, so their neighbours' counts and shares take in part of that weight.", "The d shell of Sc is wide enough to take in part of the neighbours' states, so its weight in the filled states and at the Fermi level can be too high.", "These states are calculated without spin–orbit coupling, which would split Ir 5d."], "values": {"filled_shells": {"Sc 3d": {"electrons_per_atom": 1.9, "centre_eV": -2.17, "lower_mark_eV": -5.0, "upper_mark_eV": -0.3}, "Ir 5d": {"electrons_per_atom": 8.4, "centre_eV": -2.54, "lower_mark_eV": -4.4, "upper_mark_eV": -1.2}, "Zn 3d": {"electrons_per_atom": 9.9, "centre_eV": -7.39, "lower_mark_eV": -7.8, "upper_mark_eV": -6.9}}, "states_at_the_fermi_level_per_eV_per_atom": 0.53, "mean_states_per_eV_per_atom_in_ranges_from_the_fermi_level": {"−1.5 to 0 eV": 0.57, "−0.3 to 0 eV": 0.48, "0 to 0.3 eV": 0.49, "0 to 1.5 eV": 0.45}, "shares_at_the_fermi_level_percent": {"Sc 3d": 45, "Ir 5d": 18, "Zn 3d": 1, "the rest": 36}, "states_at_the_fermi_level_per_eV_per_atom_of_its_element": {"Sc 3d": 0.71, "Ir 5d": 0.3, "Zn 3d": 0.015}}, "structure": {"cell": {"a": 4.128, "b": 9.208, "c": 5.277}, "sites": [["Sc", "4c", 0, 0.2857, 0.25], ["Ir", "4c", 0, 0.59, 0.25], ["Zn", "4a", 0, 0, 0]], "relaxed_in": "r²SCAN", "starting_structure": "a calculated one, made by putting other elements into a structure from the Materials Project or the Crystallography Open Database and relaxing it with the learned potential PET-OMat"}, "ground_state": {"method": "r²SCAN", "program": "our DFT code", "energy_above_hull_meV_per_atom": 64, "magnetic_order": "none"}, "notes_on_the_results": {"notes": ["Within 1.5 eV of the Fermi level the density of states, per eV and atom and averaged over about 0.1 eV, is highest (1.27) at the lower end of that range. Within 1.5 eV of the Fermi level it is lowest (0.38) at −0.70 eV."]}, "run_times": {"this_property": ["Our DFT code, r²SCAN single point with density of states (6 atoms, 700 k-points, 3,757-point k-mesh for the density of states): 17 s on 16 vCPUs (AMD EPYC)."]}}